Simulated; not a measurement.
{"formula": "C9H9NO3S", "space_group": "P-1", "property": "orbital make-up of the electronic states", "method": {"name": "r²SCAN+rVV10, with Löwdin's projections of the states", "program": "our DFT code", "known_error": "In our tests on 61 crystals, our DFT code and VASP agreed within 0.05 eV on a centre and 1 point on a share nine times in ten, but another choice of orbitals often changes a share by 10 to 60% of itself, and typically moves a centre by 0.1 eV, or by 0.3 for an early metal's d and 0.7 for a metal's p."}, "notes": ["Our DFT code projects the states on free atoms' orbitals, made orthogonal by Löwdin's method, and our own script averages over energy, so counts and shares are approximate.", "A shell's centre is the mean energy of the middle 80% of its filled states, over all its element's atoms, and its marks are the means around their 10% and 90% points. Its count includes its share of the bonds, so a formally empty shell has one too.", "Energies are from the valence-band top, and states are counted down to −12 eV. A shell may have gaps between its marks, so its centre is a mean and needn't be a level. Weight in a distant band can pull a mark far out, and the centre too.", "The shares of the highest filled and the lowest empty state are means over any states that are degenerate with them. Those within 0.3 eV can differ, since a flatter band nearby can outweigh that state.", "The rest of the states lies in shells that aren't named, such as most elements' outer s, or in no orbital, as between the atoms.", "The remaining notes are on the crystal's structure and ground state.", "In a crystal of molecules, the gap in r²SCAN+rVV10 was typically 35 to 45% narrower than by G₀W₀ in our tests."], "caution": "Some of these results are doubtful; see the notes after them.", "values": {"filled_shells": {"C 2p": {"electrons_per_atom": 2.8, "centre_eV": -5.07, "lower_mark_eV": -9.4, "upper_mark_eV": -1.2}, "H 1s": {"electrons_per_atom": 0.7, "centre_eV": -5.57, "lower_mark_eV": -9.3, "upper_mark_eV": -3.0}, "O 2p": {"electrons_per_atom": 4.7, "centre_eV": -3.76, "lower_mark_eV": -7.1, "upper_mark_eV": -1.1}, "N 2p": {"electrons_per_atom": 3.4, "centre_eV": -4.83, "lower_mark_eV": -10.0, "upper_mark_eV": -0.2}, "S 3p": {"electrons_per_atom": 1.5, "centre_eV": -7.3, "lower_mark_eV": -10.0, "upper_mark_eV": -4.5}}, "shares_within_0.3_eV_of_the_valence_band_top_percent": {"C 2p": 58, "N 2p": 28, "O 2p": 7, "H 1s": 4, "the rest": 2}, "shares_within_0.3_eV_of_the_conduction_band_bottom_percent": {"C 2p": 72, "O 2p": 19, "H 1s": 2, "S 3p": 1, "N 2p": 1, "the rest": 4}, "shares_of_the_highest_filled_state_percent": {"C 2p": 50, "N 2p": 34, "O 2p": 8, "H 1s": 5, "the rest": 3}, "shares_of_the_lowest_empty_state_percent": {"C 2p": 73, "O 2p": 18, "H 1s": 2, "N 2p": 2, "S 3p": 1, "the rest": 4}}, "structure": {"cell": {"a": 7.27, "b": 8.4, "c": 8.632, "alpha": 67.74, "beta": 69.79, "gamma": 65.26}, "sites": [["C", "2i", 0.1704, 0.2425, 0.4262], ["C", "2i", 0.1951, 0.9964, 0.1126], ["C", "2i", 0.201, 0.4162, 0.2937], ["C", "2i", 0.2374, 0.4303, 0.1115], ["C", "2i", 0.2455, 0.2906, 0.0534], ["C", "2i", 0.2638, 0.5908, 0.9905], ["C", "2i", 0.2758, 0.3181, 0.8773], ["C", "2i", 0.2937, 0.6174, 0.8171], ["C", "2i", 0.2996, 0.4796, 0.7611], ["H", "2i", 0.0066, 0.2538, 0.4604], ["H", "2i", 0.0602, 0.0666, 0.0548], ["H", "2i", 0.1678, 0.8844, 0.2234], ["H", "2i", 0.2214, 0.2173, 0.5407], ["H", "2i", 0.2623, 0.6931, 0.0388], ["H", "2i", 0.2828, 0.2125, 0.8308], ["H", "2i", 0.3313, 0.9422, 0.0185], ["H", "2i", 0.3144, 0.7422, 0.7257], ["H", "2i", 0.3242, 0.4973, 0.625], ["O", "2i", 0.1901, 0.5383, 0.3436], ["O", "2i", 0.2522, 0.8943, 0.4528], ["O", "2i", 0.4697, 0.9682, 0.6993], ["N", "2i", 0.221, 0.1269, 0.1698], ["S", "2i", 0.3127, 0.0509, 0.3458]], "relaxed_in": "r²SCAN+rVV10", "starting_structure": "a measured one from the Crystallography Open Database"}, "ground_state": {"method": "r²SCAN+rVV10", "program": "our DFT code", "energy_above_hull_meV_per_atom": 250, "magnetic_order": "none"}, "notes_on_the_results": {"notes": ["What a shell has below the lowest energy that is counted, as in the 2s bands of N, O and F, is left out, so its count can be short. That limit may run through a band here, so the marks and centres of N 2p may depend on it.", "The remaining notes are on the crystal's structure and ground state.", "Its volume ends 6% smaller than in the measured structure from which it began. The calculation leaves out thermal and zero-point expansion."]}, "run_times": {"this_property": ["Our DFT code, r²SCAN+rVV10 single point with density of states (46 atoms, 4×4×4 k-mesh, 504-point k-mesh for the density of states): 2.1 min on 16 vCPUs (Intel Xeon)."]}}